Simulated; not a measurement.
{"formula": "MoCoNi6", "space_group": "Amm2", "property": "electric field gradients and quadrupole couplings", "method": {"name": "r²SCAN", "program": "our DFT code", "known_error": "In our tests on 74 crystals, none a known magnet or with a U, 83 quadrupole couplings lay typically 10% from the measured ones, but small ones can be far off, and in four salts with nearly degenerate d orbitals Fe's Mössbauer splittings were mostly 1.6 to 3 times too large."}, "notes": ["The gradients are for atoms at rest. Vzz is the tensor's principal value of largest size. A coupling is the size of eQVzz/h, for the isotope's tabulated quadrupole moment Q (Stone, IAEA, INDC(NDS)-0833, 2021). A site's number counts its element's sites in the structure's order.", "The gradient at Ni1, Ni2, Ni3 and Ni4 is less sure than the known error says. In our repeats of gradients over 0.3 × 10²¹ V/m² that passed our other checks, our DFT code's and VASP's sizes differed by over a quarter at 17 of 48 sites of Ni and 12 of 44 of Ir, against 4% of all others.", "The gradients are those of the magnetic state, whose order, uneven filling of the orbitals or slight distortion can give a site a gradient or an asymmetry that the structure's symmetry forbids. Where it makes a site's atoms differ, the largest is given. An NQR line leaves out the hyperfine field of that order, which would split it.", "The remaining notes are on the crystal's structure and ground state.", "r²SCAN puts the magnetic metals Cr, Fe and Co too low in energy beside many of their compounds, so one that has been made can seem unstable, most of all where that element is among its competing phases.", "r²SCAN can give a metal moments that are too large, or that the real one lacks, and can choose the wrong order."], "caution": "Some of these results are doubtful; see the notes after them.", "values": {"sites": {"Mo": {"Vzz_1e21_V_per_m2": -2.73, "asymmetry": 0.19, "isotope": "95Mo", "quadrupole_coupling_size_MHz": 1.45, "highest_NQR_line_MHz": 0.432}, "Co": {"Vzz_1e21_V_per_m2": 0.62, "asymmetry": 0.25, "Vzz_axis": "along c", "isotope": "59Co", "quadrupole_coupling_size_MHz": 6.28, "highest_NQR_line_MHz": 1.34}, "Ni1": {"Vzz_1e21_V_per_m2": -2.83, "asymmetry": 0.31, "isotope": "61Ni", "quadrupole_coupling_size_MHz": 11.1, "highest_NQR_line_MHz": 5.63}, "Ni2": {"Vzz_1e21_V_per_m2": -1.31, "asymmetry": 0.06, "isotope": "61Ni", "quadrupole_coupling_size_MHz": 5.14, "highest_NQR_line_MHz": 2.57}, "Ni3": {"Vzz_1e21_V_per_m2": 3.31, "asymmetry": 0.48, "isotope": "61Ni", "quadrupole_coupling_size_MHz": 13.0, "highest_NQR_line_MHz": 6.72}, "Ni4": {"Vzz_1e21_V_per_m2": -1.16, "asymmetry": 0.01, "isotope": "61Ni", "quadrupole_coupling_size_MHz": 4.54, "highest_NQR_line_MHz": 2.27}}}, "structure": {"cell": {"a": 3.494, "b": 7.166, "c": 7.077}, "sites": [["Mo", "2a", 0, 0, 0], ["Co", "2b", 0.5, 0, 0.255], ["Ni", "2a", 0, 0, 0.4988], ["Ni", "2b", 0.5, 0, 0.7483], ["Ni", "4d", 0, 0.2494, 0.25], ["Ni", "4e", 0.5, 0.2484, 0.5003]], "relaxed_in": "r²SCAN", "starting_structure": "a calculated one from the Alexandria database"}, "ground_state": {"method": "r²SCAN", "program": "our DFT code", "energy_above_hull_meV_per_atom": 80, "magnetic_order": "ferromagnetic"}, "notes_on_the_results": {"notes": ["By Löwdin's projections, Co's d orbitals hold 7.75 electrons, and dxy + dx²−y² − (dxz + dyz)/2 − dz² is +0.01, with z along the axis of Vzz. These counts move charge from anions to cations, so they compare only between sites with like neighbours, and to about 0.03 electron. A positive imbalance makes Vzz more positive, but uneven p orbitals, which aren't counted, often outweigh it.", "At Mo, Ni1, Ni2, Ni3 and Ni4, a coarser mesh of k-points may change the gradient by up to a quarter, or by 0.04 × 10²¹ V/m² where it is small."]}, "run_times": {"this_property": ["Our DFT code, r²SCAN single point with electric field gradients, 2 runs (8 atoms, spin-polarised): 2.6 min (2,156 k-points) and 4.8 min (4,352 k-points) on 16 vCPUs (AMD EPYC).", "Our DFT code, r²SCAN single point (8 atoms, 1,008 k-points, spin-polarised): 85 s on 16 vCPUs (AMD EPYC).", "Together these used 2.3 vCPU-hours."]}}